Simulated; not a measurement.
{"material": "amorphous SiO₂/largely crystalline HfO₂ with an oxide layer of 50% Al and 50% B", "family": "dipole layers between amorphous silica and largely crystalline hafnia", "design": {"dopant": "Al", "codopant": "B", "share": 50}, "added_cations_1e14_per_cm2": {"Al": 3.63, "B": 3.63}, "method": "Learned potentials made this structure. NEP89 quenched the two films, and PET-MAD relaxed them, and then, with every mass set to 25 u, melted the middle of the stack at 5000 K, held it at 3200 K for 4.5 ps, cooled it to 1400 K in 9 ps and then to 100 K, and relaxed it. r²SCAN at 500 eV (PAW, Γ point, dipole correction) then relaxed it for up to 12 steps, towards 0.12 eV/Å. Atoms tagged 0 stayed where the potentials put them, and those tagged 2 moved as one body. The undoped stacks' and crystalline oxides' values were calculated beforehand in the DFT code, with the same PAW files. A threshold shift is the vacuum step of a blank, which is the same stack with a layer of HfO₂, less this stack's.", "check_against_measurements": "This method missed its check: for six elements, differences between mean shifts were 0.32 V off, where 0.25 was allowed and predicting no change gives 0.44. That supports a large change's direction, and not its size. The other quantities are unchecked. Measured with Al alone, in other stacks: +40 mV for each 10¹⁴/cm² (Suarez-Segovia et al., IEEE Electron Device Letters), and +0.12 V for 0.56 nm of its oxide (Zheng et al., IEEE Transactions on Electron Devices, 2022). No measured shift was compared for B.", "limits": "There is no silicon channel, gate metal or fixed charge, and the layer was put at the interface by hand. The potentials have no explicit long-range electrostatics. PET-MAD's energies favour large dipoles more than r²SCAN's do, so it probably exaggerates differences between layers. The slab's free faces can set its gap. The melt's height is fixed by an assumed volume for each oxide, which the added thickness mostly repeats.", "note": "This is one small glass. Its step scatters from glass to glass by 0.6 to 1.2 V, depending on the layer, so only the mean of many is a prediction. A state's shares are as the DFT code divides it among the atoms, and another division would give other shares.", "zero_of_the_shifts": "The blank only adds HfO₂ to HfO₂, which should shift nothing, yet its vacuum step lies 0.26 ± 0.05 V from that of the stack with no layer, for an unknown cause. So the zero of these shifts is unsure by about that much, and those from the blank were mostly more negative than the measured ones.", "threshold_shift_of_all_cells_V": {"mean": 0.003, "standard_error": 0.094, "cells": 128, "mean_from_the_stack_with_no_layer": 0.268}, "r2SCAN": {"vacuum_step_hafnia_less_silica_eV": 0.854, "slab_gap_eV": 0.695, "highest_filled_state_shares": {"O": 0.96, "Si": 0.0, "Hf": 0.04, "B": 0.0, "Al": 0.0}, "lowest_empty_state_shares": {"O": 0.42, "Si": 0.58, "Hf": 0.0, "B": 0.0, "Al": 0.0}, "threshold_shift_V": -2.499, "largest_force_left_eV_per_angstrom": 0.09, "dopants": {"Al": {"effective_coordination_number": 3.95, "oxygen_bond_angstrom": 1.782, "share_of_its_oxygens_on_Si": 0.15, "share_of_its_oxygens_on_Hf": 0.69}, "B": {"effective_coordination_number": 2.91, "oxygen_bond_angstrom": 1.37, "share_of_its_oxygens_on_Si": 0.08, "share_of_its_oxygens_on_Hf": 0.83}}, "Si_O_Si_bridges": 42, "oxygens_on_one_Si": 11, "O_O_bonds": 0}, "structure_from_the_learned_potentials": {"cell_angstrom": [10.5, 10.5, 29.0], "elements": "O O O O O O Si Si Si O O O Si O Si Si Si Si O O O O O Si O O O Si O O Si O O O Si O O O Si O O Si O O O O O Si Si O Si O O O O O Si O O Si O Si O Si Si Si O O Si O O O O Hf Hf O Hf Hf O O Hf O O O Hf O O O O O O O Hf O Hf O O O O O Hf Hf O O O Hf Hf Hf O Hf O Hf O O O Hf O Hf O O O O O Hf O O O O O Hf O O Hf O Hf O O O Hf O O Hf Hf O O B O Al Al O O O Al O O B O O Al O B O O B", "tags": "11001100000011010001100001110101101101101100000100001011100001010101011112222112122221212122212121222122211211112112121221211112221211111111221211111111111111111111", "positions_angstrom": [[0.335, 5.364, 12.505], [4.184, 5.928, 11.092], [2.245, 6.961, 6.217], [9.739, 0.756, 5.431], [1.921, 2.628, 11.795], [7.076, 9.907, 10.457], [4.377, 3.445, 6.999], [8.325, 4.834, 6.779], [2.793, 5.748, 7.146], [3.972, 4.904, 6.366], [1.731, 2.239, 9.069], [9.006, 8.667, 5.758], [6.779, 1.747, 13.42], [0.424, 8.28, 12.52], [6.05, 4.673, 9.007], [7.262, 9.717, 12.092], [5.438, 9.182, 6.835], [8.047, 7.608, 6.556], [8.058, 1.578, 7.202], [2.256, 4.627, 10.109], [1.941, 7.181, 10.677], [2.16, 9.079, 7.968], [0.265, 2.458, 7.007], [9.608, 6.411, 8.79], [4.755, 3.789, 8.559], [6.362, 2.73, 12.14], [1.453, 5.919, 14.852], [9.68, 8.444, 13.525], [3.973, 8.956, 6.16], [8.456, 4.414, 12.148], [6.451, 1.424, 7.079], [7.742, 0.649, 12.718], [3.501, 4.362, 13.355], [10.213, 9.863, 7.638], [9.801, 4.864, 11.374], [10.397, 3.635, 10.503], [1.187, 9.284, 5.56], [6.707, 4.701, 10.381], [4.386, 5.572, 12.701], [9.506, 5.06, 7.892], [9.413, 6.066, 10.342], [0.045, 5.68, 14.097], [5.422, 9.258, 8.478], [1.712, 4.614, 7.617], [3.032, 2.526, 6.885], [6.487, 8.022, 6.429], [5.645, 2.652, 6.367], [2.913, 6.09, 10.058], [9.346, 2.083, 6.341], [3.34, 6.514, 8.458], [2.411, 8.58, 6.432], [6.914, 4.845, 7.626], [5.827, 9.28, 12.737], [8.411, 7.38, 8.164], [0.643, 9.403, 10.13], [8.384, 8.651, 12.557], [1.481, 3.221, 10.4], [0.404, 7.352, 8.561], [8.251, 6.157, 5.842], [1.647, 2.975, 7.64], [6.047, 0.08, 6.276], [1.422, 8.58, 11.318], [5.942, 1.275, 8.612], [6.89, 4.226, 11.984], [10.173, 9.781, 6.017], [5.772, 10.435, 9.588], [8.738, 3.546, 5.857], [4.683, 0.368, 10.681], [0.667, 8.96, 8.582], [5.977, 5.23, 12.807], [9.579, 6.989, 14.29], [7.403, 2.708, 14.529], [4.137, 3.835, 17.336], [2.039, 4.388, 22.037], [9.036, 4.382, 22.043], [0.288, 0.246, 21.745], [0.293, 6.971, 23.138], [8.855, 6.432, 17.291], [5.513, 4.084, 19.711], [7.291, 5.497, 21.758], [4.144, 10.398, 12.539], [7.291, 0.248, 21.752], [5.542, 5.828, 23.569], [0.272, 2.968, 21.554], [3.789, 1.718, 23.138], [10.151, 6.503, 18.984], [2.038, 0.578, 23.555], [3.46, 1.232, 18.998], [5.536, 3.016, 23.523], [1.749, 9.93, 19.908], [2.048, 8.271, 23.501], [3.807, 8.22, 21.55], [0.284, 1.72, 23.137], [6.229, 1.303, 19.05], [3.798, 6.974, 23.138], [9.821, 4.579, 17.269], [9.043, 8.269, 23.515], [7.476, 5.516, 16.134], [2.043, 5.832, 23.561], [2.031, 3.018, 23.504], [5.543, 9.633, 22.034], [0.41, 8.582, 19.12], [9.039, 0.573, 23.563], [3.792, 0.248, 21.743], [5.548, 8.27, 23.513], [7.266, 8.452, 19.46], [5.588, 9.841, 15.401], [5.542, 4.382, 22.046], [7.482, 10.338, 15.581], [3.683, 3.242, 19.222], [2.005, 0.641, 15.867], [2.777, 4.866, 15.877], [5.534, 0.573, 23.561], [1.359, 2.427, 18.028], [2.129, 4.274, 19.902], [7.287, 1.72, 23.145], [7.174, 6.681, 18.453], [9.038, 9.632, 22.036], [5.615, 7.838, 15.413], [9.046, 5.826, 23.567], [3.797, 2.969, 21.557], [4.195, 6.388, 18.236], [3.795, 5.495, 21.753], [5.74, 5.269, 17.43], [9.959, 9.564, 14.639], [8.522, 1.532, 18.85], [5.547, 9.404, 19.856], [9.03, 3.016, 23.521], [7.285, 2.966, 21.56], [2.041, 9.637, 22.03], [9.066, 9.12, 19.962], [0.289, 5.494, 21.752], [7.395, 3.091, 19.455], [0.39, 10.279, 17.87], [9.279, 10.209, 16.369], [9.034, 4.17, 19.885], [2.85, 1.22, 13.676], [4.258, 6.891, 13.641], [0.315, 4.634, 19.003], [2.022, 5.534, 17.6], [0.287, 8.219, 21.552], [7.295, 6.973, 23.145], [8.5, 3.553, 15.911], [7.297, 8.218, 21.555], [1.868, 3.206, 15.138], [4.886, 6.873, 14.874], [2.142, 7.606, 18.696], [1.679, 0.728, 18.7], [4.865, 0.14, 18.771], [5.44, 1.032, 13.974], [4.664, 5.697, 15.629], [9.777, 1.819, 16.112], [2.464, 2.915, 13.41], [9.46, 8.288, 17.203], [2.685, 9.347, 11.87], [7.458, 0.723, 18.668], [7.054, 3.621, 17.563], [9.73, 4.422, 14.654], [1.035, 2.049, 16.291], [4.851, 10.19, 17.122], [2.772, 0.366, 14.806], [3.594, 9.782, 14.605], [7.538, 9.991, 18.121], [2.844, 6.565, 18.245]]}, "structure_after_r2SCAN": {"cell_angstrom": [10.5, 10.5, 29.0], "elements": "O O O O O O Si Si Si O O O Si O Si Si Si Si O O O O O Si O O O Si O O Si O O O Si O O O Si O O Si O O O O O Si Si O Si O O O O O Si O O Si O Si O Si Si Si O O Si O O O O Hf Hf O Hf Hf O O Hf O O O Hf O O O O O O O Hf O Hf O O O O O Hf Hf O O O Hf Hf Hf O Hf O Hf O O O Hf O Hf O O O O O Hf O O O O O Hf O O Hf O Hf O O O Hf O O Hf Hf O O B O Al Al O O O Al O O B O O Al O B O O B", "tags": "11001100000011010001100001110101101101101100000100001011100001010101011112222112122221212122212121222122211211112112121221211112221211111111221211111111111111111111", "positions_angstrom": [[0.398, 5.448, 12.416], [4.261, 5.949, 11.013], [2.245, 6.961, 6.217], [9.739, 0.756, 5.431], [1.941, 2.652, 11.77], [7.087, 9.879, 10.421], [4.377, 3.445, 6.999], [8.325, 4.834, 6.779], [2.793, 5.748, 7.146], [3.972, 4.904, 6.366], [1.731, 2.239, 9.069], [9.006, 8.667, 5.758], [6.823, 1.809, 13.307], [0.463, 8.315, 12.503], [6.05, 4.673, 9.007], [7.299, 9.745, 12.061], [5.438, 9.182, 6.835], [8.047, 7.608, 6.556], [8.058, 1.578, 7.202], [2.292, 4.644, 10.092], [1.991, 7.213, 10.672], [2.16, 9.079, 7.968], [0.265, 2.458, 7.007], [9.608, 6.411, 8.79], [4.755, 3.789, 8.559], [6.38, 2.77, 12.008], [1.58, 5.992, 14.724], [9.722, 8.498, 13.511], [3.973, 8.956, 6.16], [8.511, 4.408, 12.114], [6.451, 1.424, 7.079], [7.776, 0.707, 12.598], [3.577, 4.407, 13.241], [10.213, 9.863, 7.638], [9.838, 4.891, 11.349], [10.426, 3.677, 10.452], [1.187, 9.284, 5.56], [6.763, 4.772, 10.345], [4.468, 5.623, 12.63], [9.506, 5.06, 7.892], [9.409, 6.09, 10.334], [0.157, 5.746, 14.023], [5.422, 9.258, 8.478], [1.712, 4.614, 7.617], [3.032, 2.526, 6.885], [6.487, 8.022, 6.429], [5.645, 2.652, 6.367], [2.942, 6.108, 10.053], [9.346, 2.083, 6.341], [3.34, 6.514, 8.458], [2.411, 8.58, 6.432], [6.914, 4.845, 7.626], [5.862, 9.353, 12.723], [8.411, 7.38, 8.164], [0.64, 9.41, 10.118], [8.418, 8.681, 12.539], [1.501, 3.247, 10.383], [0.404, 7.352, 8.561], [8.251, 6.157, 5.842], [1.647, 2.975, 7.64], [6.047, 0.08, 6.276], [1.451, 8.611, 11.302], [5.942, 1.275, 8.612], [6.945, 4.257, 11.944], [10.173, 9.781, 6.017], [5.79, 10.435, 9.58], [8.738, 3.546, 5.857], [4.7, 0.402, 10.645], [0.667, 8.96, 8.582], [6.054, 5.28, 12.764], [9.666, 7.039, 14.283], [7.469, 2.822, 14.345], [4.222, 3.914, 17.17], [2.139, 4.449, 21.822], [9.136, 4.442, 21.828], [0.387, 0.307, 21.53], [0.392, 7.032, 22.923], [8.964, 6.513, 17.082], [5.622, 4.165, 19.512], [7.39, 5.558, 21.543], [4.163, 10.456, 12.5], [7.39, 0.309, 21.537], [5.642, 5.888, 23.354], [0.372, 3.029, 21.339], [3.888, 1.779, 22.923], [10.225, 6.582, 18.787], [2.137, 0.639, 23.34], [3.532, 1.312, 18.813], [5.636, 3.077, 23.308], [1.857, 9.992, 19.699], [2.147, 8.332, 23.286], [3.906, 8.281, 21.335], [0.384, 1.78, 22.922], [6.288, 1.356, 18.864], [3.897, 7.034, 22.922], [9.902, 4.64, 17.103], [9.143, 8.329, 23.3], [7.57, 5.586, 15.938], [2.143, 5.892, 23.346], [2.131, 3.079, 23.289], [5.643, 9.694, 21.818], [0.486, 8.653, 18.94], [9.139, 0.634, 23.348], [3.892, 0.309, 21.528], [5.647, 8.33, 23.298], [7.36, 8.5, 19.268], [5.671, 9.909, 15.28], [5.642, 4.443, 21.831], [7.526, 10.523, 15.418], [3.787, 3.307, 19.075], [2.109, 0.738, 15.831], [2.902, 4.923, 15.784], [5.634, 0.634, 23.346], [1.409, 2.515, 17.901], [2.245, 4.372, 19.7], [7.386, 1.78, 22.93], [7.268, 6.742, 18.249], [9.138, 9.693, 21.821], [5.734, 7.904, 15.269], [9.145, 5.887, 23.352], [3.896, 3.03, 21.342], [4.264, 6.476, 17.993], [3.894, 5.556, 21.538], [5.856, 5.366, 17.257], [9.981, 9.649, 14.58], [8.565, 1.603, 18.482], [5.651, 9.458, 19.657], [9.13, 3.077, 23.306], [7.384, 3.027, 21.345], [2.141, 9.698, 21.815], [9.142, 9.209, 19.748], [0.389, 5.555, 21.537], [7.484, 3.15, 19.254], [0.438, 10.389, 17.722], [9.292, 10.334, 16.311], [9.115, 4.223, 19.675], [2.899, 1.282, 13.622], [4.33, 6.984, 13.501], [0.41, 4.713, 18.833], [2.073, 5.602, 17.446], [0.386, 8.28, 21.337], [7.395, 7.034, 22.93], [8.58, 3.615, 15.768], [7.396, 8.278, 21.34], [1.942, 3.289, 15.049], [4.986, 6.952, 14.729], [2.216, 7.699, 18.478], [1.761, 0.808, 18.525], [4.914, 0.195, 18.624], [5.475, 1.123, 13.869], [4.773, 5.765, 15.451], [9.858, 1.904, 15.934], [2.526, 2.98, 13.358], [9.51, 8.384, 17.048], [2.702, 9.422, 11.802], [7.489, 0.787, 18.415], [7.124, 3.694, 17.367], [9.845, 4.468, 14.526], [1.094, 2.14, 16.18], [4.91, 10.25, 16.98], [2.845, 0.436, 14.761], [3.648, 9.84, 14.54], [7.587, 10.034, 17.906], [2.912, 6.653, 18.042]]}, "run_times": ["melt and quench of 2 cells with the learned potential PET-MAD, 64 runs (164 atoms): 2,103 to 6,297 s each on 4 vCPUs (AMD EPYC, Intel Xeon).", "r²SCAN relaxation, 128 runs (164 atoms): 118 to 925 s each on 16 vCPUs (AMD EPYC, Intel Xeon).", "HSE06 single point, 4 runs (164 atoms): 369 to 558 s each on 16 vCPUs (AMD EPYC)."]}